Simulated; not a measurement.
{"formula": "NaPuH2Br8", "space_group": "P-1", "property": "relaxed structure and formation energy", "method": {"name": "r²SCAN+rVV10", "program": "dft", "known_error": "On molecular and organic crystals with hydrogen in our tests, none with a Hubbard U, it put 14 formation energies 0.1 eV per atom below their measured enthalpies, and made volumes 5% too small, on average."}, "notes": ["A learned potential took the relaxation's first steps, and DFT finished it. No distortion of lower symmetry was looked for, except any that an order of spins or orbitals brings, so the crystal may be unstable against one.", "The values with spin–orbit coupling rest on a further run, with no atom moved and the spins started along c. All the others leave it out. With Pa to Cm we haven't tested the coupling's effect on the formation energy against measurement, and it can differ much between functionals and between programs.", "The hull is built from a list of measured and predicted phases of these elements, in the same method. Most of those were relaxed by a learned potential and then loosely by DFT, which in a few left the potential's cell as it was.", "In our tests the cohesive energies of Th to Cm missed by up to 1 eV per atom.", "The density takes Pu's mass number as 244.", "A label such as Br1 counts that element's sites, in the structure's order.", "Through its 6 Br, Na shares edges with 2 Pu. Through its 6 Br, Pu shares edges with 2 Na.", "Our list of phases has no other structure of this formula, so none was compared.", "A partly filled 5f shell has several states in r²SCAN, and a calculation can end in one that is up to 0.1 eV per atom above the lowest, with another gap and another ranking of the magnetic orders.", "The moments on plutonium are the spins alone, without the orbital moment, which opposes the spin and is usually as large or larger. The real moments on plutonium, and their order, may be quite different, or they may vanish.", "Plutonium has no stable isotope, so this crystal is radioactive.", "Its gap is called direct or indirect in the zone of the magnetic cell, which is twice as large as the crystal's primitive cell and folds its bands. r²SCAN puts the filled 5f levels of plutonium too high and the empty ones too low, so the real gap may be much wider than r²SCAN's, as it was by 1.5 to 2 eV in our tests of three dioxides.", "r²SCAN+rVV10 can choose the wrong magnetic order, or give one to a crystal that really has none."], "values": {"formation_energy_eV_per_atom": -1.0, "energy_above_hull_meV_per_atom": 48, "cohesive_energy_eV_per_atom": 2.78, "band_gap_eV": 0.87, "gap_is_direct": true, "least_direct_gap_eV": 0.87, "density_g_per_cm3": 4.28, "volume_Å3_per_atom": 29.37, "magnetic_order": "antiferromagnetic", "kind_of_order_is_decided_in_this_method": true, "net_moment_μB_per_formula_unit": 0.0, "formation_energy_with_spin_orbit_eV_per_atom": -1.022, "band_gap_with_spin_orbit_eV": 0.93, "dimensions_of_bonding": 1, "is_polar": false, "nearest_neighbours_Å": {"H–Br": 1.44, "Pu–Br": 2.67, "Na–Br": 2.89}, "neighbours": {"Na": "6 Br (2 at 2.89, 2 at 2.91 and 2 at 2.94 Å) [NaBr₆ octahedron, angles 83 to 97°]", "Pu": "6 Br (2 at 2.67 and 4 at 2.69 Å) [PuBr₆ octahedron]", "H": "1 Br at 1.44 Å, facing 1 Br at 2.54 Å (Br–H···Br 173°)", "Br1 and Br3": "1 Pu at 2.69 Å and 1 Na at 2.89 to 2.91 Å", "Br2": "1 H at 2.54 Å (bonded to another atom) and 1 Pu at 2.67 Å", "Br4": "1 H at 1.44 Å and 1 Na at 2.94 Å"}, "lowest_mixture_of_other_formulas": [{"formula": "Na2PuBr6", "space_group": "Pnnm", "share_of_atoms": 0.375, "formation_energy_eV_per_atom": -1.68, "structure_is_from": "Alexandria"}, {"formula": "HBr", "space_group": "Cmc2_1", "share_of_atoms": 0.333, "formation_energy_eV_per_atom": -0.264, "structure_is_from": "the Materials Project"}, {"formula": "PuBr4", "space_group": "C2/c", "share_of_atoms": 0.208, "formation_energy_eV_per_atom": -1.583, "structure_is_by_analogy": true}, {"formula": "Br2", "share_of_atoms": 0.083}], "energy_above_that_mixture_meV_per_atom": 48}, "structure": {"cell": {"a": 6.472, "b": 6.731, "c": 8.119, "alpha": 89.64, "beta": 89.58, "gamma": 85.15}, "sites": [["Na", "1a", 0, 0, 0], ["Pu", "1b", 0, 0, 0.5], ["H", "2i", 0.2628, 0.3353, 0.1831], ["Br", "2i", 0.2448, 0.8165, 0.268], ["Br", "2i", 0.2385, 0.304, 0.494], ["Br", "2i", 0.2436, 0.8179, 0.732], ["Br", "2i", 0.2734, 0.3277, 0.0058]], "relaxed_in": "r²SCAN+rVV10", "before_relaxation": {"source": "a calculated one from the Alexandria database", "space_group": "P-1", "cell": {"a": 7.061, "b": 7.527, "c": 8.503, "alpha": 91.15, "beta": 91.88, "gamma": 90.32}, "sites": [["Na", "1a", 0, 0, 0], ["Pu", "1b", 0, 0, 0.5], ["H", "2i", 0.2499, 0.3138, 0.2114], ["Br", "2i", 0.2052, 0.8338, 0.2788], ["Br", "2i", 0.2262, 0.2893, 0.4842], ["Br", "2i", 0.2308, 0.8678, 0.7284], ["Br", "2i", 0.2605, 0.3215, 0.0399]]}}, "notes_on_the_results": {"notes": ["The strongest bonds, judged by their lengths, form chains, and the shortest contact between those is H–Br at 3.31 Å. Between atoms other than H it is Br–Br at 3.84 Å.", "The formation energy is relative to bcc Na, distorted δ-Pu (not its usual form, antiferromagnetic in r²SCAN+rVV10, unlike the real metal), H₂ molecules and solid Br₂."]}, "run_times": {"relaxation_and_ground_state": ["The learned potential PET-OMat, first guess at the structure, which DFT may not use (12 atoms): 9 s on 4 vCPUs (AMD EPYC).", "r²SCAN+rVV10 single point, 18 runs (spin-polarised): from 26 s (12 atoms, 36 k-points, light settings) to 6.7 min (24 atoms, 24 k-points, light settings) on 16 vCPUs, summing to 27 min.", "r²SCAN+rVV10 relaxation, 4 runs (spin-polarised): from 83 s (12 atoms, 60 k-points, 2 steps) to 6.3 min (12 atoms, 48 k-points, 21 steps) on 16 vCPUs, summing to 16 min.", "r²SCAN+rVV10 single point with band energies, 3 runs (24 atoms, spin-polarised): from 97 s (16 k-points, bands at 14 k-points) to 13 min (54 k-points, bands at 47 k-points) on 16 vCPUs, summing to 20 min.", "r²SCAN+rVV10+SOC single point with band energies (24 atoms, 16 k-points, bands at 14 k-points): 8.4 min on 16 vCPUs (AMD EPYC).", "Together these used 19 vCPU-hours."]}}